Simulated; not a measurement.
{"material": "amorphous SiO₂/largely crystalline HfO₂ with an oxide layer of 50% Ba and 50% Mg", "family": "dipole layers between amorphous silica and largely crystalline hafnia", "design": {"dopant": "Ba", "codopant": "Mg", "share": 50}, "added_cations_1e14_per_cm2": {"Ba": 3.63, "Mg": 3.63}, "method": "Learned potentials made this structure. NEP89 quenched the two films, and PET-MAD relaxed them, and then, with every mass set to 25 u, melted the middle of the stack at 5000 K, held it at 3200 K for 4.5 ps, cooled it to 1400 K in 9 ps and then to 100 K, and relaxed it. r²SCAN at 500 eV (PAW, Γ point, dipole correction) then relaxed it for up to 12 steps, towards 0.12 eV/Å. Atoms tagged 0 stayed where the potentials put them, and those tagged 2 moved as one body. The undoped stacks' and crystalline oxides' values were calculated beforehand in the DFT code, with the same PAW files. A threshold shift is the vacuum step of a blank, which is the same stack with a layer of HfO₂, less this stack's.", "check_against_measurements": "This method missed its check: for six elements, differences between mean shifts were 0.32 V off, where 0.25 was allowed and predicting no change gives 0.44. That supports a large change's direction, and not its size. The other quantities are unchecked. No measured shift was compared for Ba.", "limits": "There is no silicon channel, gate metal or fixed charge, and the layer was put at the interface by hand. The potentials have no explicit long-range electrostatics. PET-MAD's energies favour large dipoles more than r²SCAN's do, so it probably exaggerates differences between layers. The slab's free faces can set its gap. The melt's height is fixed by an assumed volume for each oxide, which the added thickness mostly repeats.", "note": "This is one small glass. Its step scatters from glass to glass by 0.6 to 1.2 V, depending on the layer, so only the mean of many is a prediction. A state's shares are as the DFT code divides it among the atoms, and another division would give other shares.", "zero_of_the_shifts": "The blank only adds HfO₂ to HfO₂, which should shift nothing, yet its vacuum step lies 0.26 ± 0.05 V from that of the stack with no layer, for an unknown cause. So the zero of these shifts is unsure by about that much, and those from the blank were mostly more negative than the measured ones.", "threshold_shift_of_all_cells_V": {"mean": -0.983, "standard_error": 0.074, "cells": 128, "mean_from_the_stack_with_no_layer": -0.718}, "r2SCAN": {"vacuum_step_hafnia_less_silica_eV": -1.147, "slab_gap_eV": 3.971, "highest_filled_state_shares": {"Si": 0.0, "O": 0.93, "Hf": 0.04, "Mg": 0.0, "Ba": 0.03}, "lowest_empty_state_shares": {"Si": 0.0, "O": 0.41, "Hf": 0.57, "Mg": 0.0, "Ba": 0.02}, "threshold_shift_V": -0.632, "largest_force_left_eV_per_angstrom": 0.103, "dopants": {"Ba": {"effective_coordination_number": 6.01, "oxygen_bond_angstrom": 2.698, "share_of_its_oxygens_on_Si": 0.32, "share_of_its_oxygens_on_Hf": 0.8}, "Mg": {"effective_coordination_number": 4.2, "oxygen_bond_angstrom": 2.01, "share_of_its_oxygens_on_Si": 0.44, "share_of_its_oxygens_on_Hf": 0.75}}, "Si_O_Si_bridges": 43, "oxygens_on_one_Si": 10, "O_O_bonds": 0}, "structure_from_the_learned_potentials": {"cell_angstrom": [10.5, 10.5, 29.0], "elements": "Si O O Si O O O O O O O O O O Si O O O O Si O Si O Si O O O Si O O Si O Si Si O O O O O Si O O Si Si Si Si Si O O O O O O Si Si O O O Si Si Si Si O O O O O O Si Si O O O O O Hf O O Hf Hf O O O Hf Hf O Hf O Hf O O Hf O O O O O O O O O O Hf Hf O Hf O Hf Hf Hf O O Hf O O O O O O O O Hf O O O O O O Hf O O Hf O Hf Hf O Hf O Hf Hf Hf O O O Mg O Mg O O Ba O O Mg Ba Ba Mg O Ba O O", "tags": "0110000011001011011111110101001001100110111010111110011011000011000001101222211212122212221112222212212111211111211122111211212112221111222121221111111111111111", "positions_angstrom": [[5.218, 5.362, 8.032], [2.401, 6.072, 10.89], [7.914, 5.59, 10.051], [4.324, 3.213, 6.143], [1.137, 1.319, 5.959], [6.629, 0.207, 6.161], [0.399, 10.289, 8.113], [4.559, 6.758, 7.473], [3.961, 3.018, 10.07], [3.033, 2.006, 12.973], [2.836, 3.386, 5.501], [2.194, 7.564, 6.689], [0.846, 8.163, 9.98], [7.838, 1.337, 8.279], [2.551, 2.42, 9.313], [10.481, 5.621, 9.858], [4.456, 1.588, 6.272], [8.94, 9.281, 9.611], [6.483, 6.768, 11.99], [0.327, 0.038, 12.965], [5.402, 5.695, 9.596], [4.006, 10.175, 9.332], [2.853, 0.845, 9.195], [5.337, 2.935, 10.948], [0.028, 6.51, 5.541], [10.163, 9.929, 11.661], [10.154, 7.907, 7.694], [0.886, 6.689, 10.619], [5.563, 3.87, 5.267], [4.366, 4.037, 7.566], [1.724, 2.629, 12.239], [4.326, 9.26, 6.32], [7.028, 4.199, 5.969], [9.174, 4.994, 9.159], [0.529, 6.557, 12.246], [3.38, 8.829, 8.685], [7.637, 2.713, 6.177], [4.518, 9.829, 10.763], [4.41, 10.121, 13.318], [1.472, 2.885, 6.238], [6.328, 5.666, 14.621], [7.513, 9.741, 11.954], [6.566, 6.936, 13.695], [0.607, 7.782, 6.371], [2.021, 5.776, 12.482], [0.201, 0.11, 6.492], [8.697, 10.12, 10.994], [5.893, 4.318, 11.642], [0.529, 1.654, 12.753], [6.517, 2.64, 9.906], [5.44, 8.12, 13.903], [1.792, 2.91, 7.829], [9.182, 0.542, 6.18], [6.464, 5.609, 10.82], [8.021, 2.178, 9.598], [9.522, 5.233, 7.59], [2.863, 6.551, 13.57], [1.57, 2.674, 10.608], [10.381, 8.952, 8.926], [7.81, 1.194, 6.677], [5.103, 0.162, 6.713], [3.623, 8.076, 7.26], [9.048, 3.403, 9.387], [8.605, 1.246, 10.766], [5.194, 0.178, 8.321], [0.514, 9.245, 5.656], [6.644, 5.122, 7.264], [0.252, 3.848, 5.764], [9.777, 5.136, 6.003], [4.416, 1.243, 13.369], [1.65, 4.194, 12.775], [8.309, 4.967, 5.281], [9.437, 1.239, 18.78], [5.403, 8.494, 21.908], [5.404, 5.775, 21.724], [1.907, 7.029, 23.306], [1.906, 5.776, 21.724], [9.73, 2.934, 14.969], [10.012, 5.59, 17.666], [5.401, 1.774, 23.297], [6.978, 9.564, 19.903], [3.652, 0.481, 23.662], [3.98, 9.847, 20.043], [7.152, 9.612, 22.194], [0.154, 4.367, 22.211], [1.901, 3.249, 21.915], [1.195, 9.618, 15.397], [7.15, 2.921, 23.731], [8.9, 1.774, 23.3], [8.903, 3.252, 21.919], [1.312, 2.864, 17.788], [8.671, 8.35, 15.891], [10.046, 6.869, 19.213], [7.152, 8.176, 23.728], [1.897, 0.526, 21.71], [8.907, 5.78, 21.73], [8.9, 0.527, 21.711], [1.905, 8.496, 21.907], [6.923, 1.804, 19.296], [0.151, 2.921, 23.733], [5.402, 0.523, 21.71], [5.319, 7.987, 16.838], [3.653, 4.364, 22.204], [8.743, 2.872, 19.684], [0.32, 8.998, 20.147], [5.076, 8.523, 18.82], [3.655, 8.178, 23.726], [1.437, 7.204, 19.921], [5.171, 9.639, 15.513], [10.078, 2.264, 16.728], [3.032, 7.784, 18.885], [0.117, 3.712, 20.185], [5.404, 7.028, 23.306], [5.436, 10.462, 17.839], [5.215, 5.027, 17.587], [3.503, 2.117, 19.481], [7.15, 0.479, 23.667], [3.656, 5.732, 23.679], [7.223, 4.268, 20.104], [8.667, 9.098, 17.784], [0.559, 5.369, 16.087], [3.654, 9.612, 22.19], [8.207, 1.467, 16.544], [0.157, 8.101, 15.978], [7.154, 5.733, 23.684], [1.544, 5.516, 18.66], [8.904, 8.499, 21.916], [0.813, 0.609, 16.526], [5.09, 1.032, 19.707], [5.404, 3.248, 21.912], [0.161, 5.733, 23.687], [1.9, 1.774, 23.298], [8.376, 6.504, 16.7], [5.532, 5.163, 19.486], [1.993, 3.667, 19.394], [8.039, 7.526, 14.094], [0.155, 9.614, 22.192], [0.148, 0.479, 23.667], [8.906, 7.031, 23.312], [7.633, 0.292, 17.979], [7.153, 4.366, 22.209], [6.163, 6.995, 19.321], [3.651, 2.922, 23.728], [0.158, 8.177, 23.726], [6.392, 6.142, 16.549], [5.069, 1.297, 14.863], [3.279, 8.496, 13.501], [3.682, 4.647, 20.127], [9.108, 3.825, 17.933], [1.632, 0.274, 18.934], [5.418, 1.884, 12.212], [7.147, 9.742, 15.652], [5.725, 9.208, 12.044], [3.006, 6.157, 16.39], [9.554, 5.23, 14.123], [8.871, 8.417, 19.662], [3.129, 9.017, 15.522], [7.795, 1.459, 14.059], [9.934, 10.253, 14.302], [1.678, 9.72, 13.357]]}, "structure_after_r2SCAN": {"cell_angstrom": [10.5, 10.5, 29.0], "elements": "Si O O Si O O O O O O O O O O Si O O O O Si O Si O Si O O O Si O O Si O Si Si O O O O O Si O O Si Si Si Si Si O O O O O O Si Si O O O Si Si Si Si O O O O O O Si Si O O O O O Hf O O Hf Hf O O O Hf Hf O Hf O Hf O O Hf O O O O O O O O O O Hf Hf O Hf O Hf Hf Hf O O Hf O O O O O O O O Hf O O O O O O Hf O O Hf O Hf Hf O Hf O Hf Hf Hf O O O Mg O Mg O O Ba O O Mg Ba Ba Mg O Ba O O", "tags": "0110000011001011011111110101001001100110111010111110011011000011000001101222211212122212221112222212212111211111211122111211212112221111222121221111111111111111", "positions_angstrom": [[5.218, 5.362, 8.032], [2.396, 6.119, 10.9], [7.925, 5.624, 10.003], [4.324, 3.213, 6.143], [1.137, 1.319, 5.959], [6.629, 0.207, 6.161], [0.399, 10.289, 8.113], [4.559, 6.758, 7.473], [3.956, 3.075, 10.024], [2.982, 2.232, 12.967], [2.836, 3.386, 5.501], [2.194, 7.564, 6.689], [0.88, 8.207, 9.957], [7.838, 1.337, 8.279], [2.54, 2.457, 9.304], [10.494, 5.661, 9.85], [4.456, 1.588, 6.272], [8.93, 9.284, 9.584], [6.549, 6.844, 11.884], [0.289, 0.088, 12.913], [5.395, 5.711, 9.581], [3.968, 10.204, 9.317], [2.837, 0.886, 9.154], [5.334, 3.02, 10.889], [0.028, 6.51, 5.541], [10.131, 9.934, 11.634], [10.154, 7.907, 7.694], [0.9, 6.738, 10.596], [5.563, 3.87, 5.267], [4.366, 4.037, 7.566], [1.644, 2.754, 12.217], [4.326, 9.26, 6.32], [7.028, 4.199, 5.969], [9.193, 5.019, 9.153], [0.509, 6.694, 12.213], [3.38, 8.829, 8.685], [7.637, 2.713, 6.177], [4.379, 9.906, 10.792], [4.375, 10.405, 13.403], [1.472, 2.885, 6.238], [6.362, 5.92, 14.503], [7.457, 9.852, 11.864], [6.53, 7.176, 13.539], [0.607, 7.782, 6.371], [1.977, 5.884, 12.495], [0.201, 0.11, 6.492], [8.68, 10.16, 10.941], [5.922, 4.378, 11.61], [0.496, 1.696, 12.693], [6.532, 2.698, 9.873], [5.336, 8.277, 13.674], [1.792, 2.91, 7.829], [9.182, 0.542, 6.18], [6.483, 5.669, 10.778], [8.034, 2.214, 9.572], [9.522, 5.233, 7.59], [2.829, 6.693, 13.548], [1.557, 2.752, 10.583], [10.381, 8.952, 8.926], [7.81, 1.194, 6.677], [5.103, 0.162, 6.713], [3.623, 8.076, 7.26], [9.07, 3.43, 9.386], [8.641, 1.293, 10.732], [5.194, 0.178, 8.321], [0.514, 9.245, 5.656], [6.644, 5.122, 7.264], [0.252, 3.848, 5.764], [9.777, 5.136, 6.003], [4.367, 1.523, 13.388], [1.532, 4.317, 12.739], [8.309, 4.967, 5.281], [9.411, 1.694, 18.595], [5.341, 8.96, 21.677], [5.342, 6.241, 21.492], [1.844, 7.495, 23.074], [1.843, 6.242, 21.492], [9.726, 3.188, 14.684], [9.994, 6.061, 17.382], [5.339, 2.24, 23.066], [6.902, 10.011, 19.686], [3.589, 0.947, 23.43], [3.931, 10.32, 19.813], [7.09, 10.078, 21.963], [0.091, 4.832, 21.98], [1.838, 3.715, 21.684], [1.213, 9.852, 15.38], [7.088, 3.387, 23.5], [8.838, 2.24, 23.068], [8.841, 3.718, 21.687], [1.293, 3.268, 17.577], [8.668, 8.789, 15.627], [10.019, 7.271, 19.008], [7.09, 8.642, 23.496], [1.834, 0.991, 21.479], [8.845, 6.246, 21.498], [8.838, 0.993, 21.479], [1.843, 8.962, 21.676], [6.889, 2.266, 19.098], [0.088, 3.386, 23.502], [5.339, 0.989, 21.478], [5.366, 8.361, 16.721], [3.591, 4.83, 21.973], [8.702, 3.376, 19.44], [0.263, 9.44, 19.912], [5.081, 8.948, 18.669], [3.592, 8.643, 23.495], [1.399, 7.639, 19.706], [5.137, 10.054, 15.509], [10.078, 2.673, 16.488], [3.053, 8.178, 18.746], [0.064, 4.197, 19.95], [5.342, 7.494, 23.075], [5.413, 10.883, 17.596], [5.197, 5.424, 17.405], [3.483, 2.587, 19.26], [7.088, 0.945, 23.435], [3.594, 6.198, 23.447], [7.18, 4.726, 19.872], [8.551, 9.499, 17.55], [0.495, 5.641, 15.81], [3.592, 10.078, 21.959], [8.212, 1.813, 16.323], [0.161, 8.402, 16.077], [7.092, 6.198, 23.453], [1.513, 5.959, 18.404], [8.842, 8.964, 21.685], [0.782, 0.976, 16.304], [5.05, 1.49, 19.468], [5.341, 3.714, 21.681], [0.099, 6.199, 23.456], [1.838, 2.24, 23.067], [8.36, 6.924, 16.466], [5.48, 5.601, 19.292], [1.94, 4.126, 19.16], [7.977, 7.847, 13.922], [0.093, 10.08, 21.961], [0.086, 0.945, 23.436], [8.844, 7.497, 23.081], [7.669, 0.752, 17.853], [7.09, 4.832, 21.978], [6.151, 7.416, 19.171], [3.589, 3.388, 23.496], [0.096, 8.643, 23.494], [6.405, 6.529, 16.385], [5.008, 1.701, 14.859], [3.311, 8.662, 13.467], [3.613, 5.116, 19.905], [9.089, 4.267, 17.663], [1.595, 0.736, 18.752], [5.375, 1.981, 12.153], [7.079, 10.078, 15.299], [5.646, 9.533, 12.084], [3.007, 6.435, 16.24], [9.35, 5.494, 13.94], [8.84, 8.794, 19.427], [3.126, 9.275, 15.5], [7.776, 1.718, 13.859], [9.867, 10.293, 14.247], [1.652, 9.822, 13.329]]}, "run_times": ["melt and quench of 2 cells with the learned potential PET-MAD, 64 runs (160 atoms): 2,010 to 4,848 s each on 4 vCPUs (AMD EPYC, Intel Xeon).", "r²SCAN relaxation, 128 runs (160 atoms): 110 to 1,041 s each on 16 vCPUs (AMD EPYC, Intel Xeon).", "HSE06 single point, 4 runs (160 atoms): 398 to 559 s each on 16 vCPUs (AMD EPYC)."]}